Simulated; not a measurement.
{"formula": "Tl3MnIn3Br8", "space_group": "R-3m", "property": "orbital make-up of the electronic states", "method": {"name": "r²SCAN+U+rVV10 (U = 1.7 eV on Mn), with Löwdin's projections of the states", "program": "our DFT code", "known_error": "In our tests on eleven compounds of Cr to Ni, VASP's U, which acts on other orbitals than our DFT code's, gave the d states 1 to 9 points more of the valence edge, in one made the lowest empty state another band's, and moved the d states' centre up by up to 0.4 eV and the anion's p down by up to 0.6 in the five where those were compared, while another choice of orbitals often changes a share by 10 to 60% of itself."}, "notes": ["Our DFT code projects the states on free atoms' orbitals, made orthogonal by Löwdin's method, and our own script averages over energy, so counts and shares are approximate.", "A shell's centre is the mean energy of the middle 80% of its filled states, over all its element's atoms, and its marks are the means around their 10% and 90% points. Its count includes its share of the bonds, so a formally empty shell has one too.", "Energies are from the valence-band top, and states are counted down to −12 eV, or −17 for Tl 6s, Tl 6p, In 5s, In 5p and Br 4p. A shell may have gaps between its marks, so its centre is a mean and needn't be a level. Weight in a distant band can pull a mark far out, and the centre too.", "The U lowers the filled states of the shell that it acts on and raises the empty ones, so these figures depend on its size.", "The shares of the highest filled and the lowest empty state are means over any states that are degenerate with them. Those within 0.3 eV can differ, since a flatter band nearby can outweigh that state.", "The rest of the states lies in shells that aren't named, such as most elements' outer s, or in no orbital, as between the atoms. Most metals' empty p shells aren't projected on, so their neighbours' counts and shares take in part of that weight.", "These states are calculated without spin–orbit coupling, which would split Br 4p, In 5p and Tl 6p.", "The remaining notes are on the crystal's structure and ground state.", "In our tests on five chlorides and bromides, the gap in r²SCAN with a U was up to 1.5 eV too narrow.", "With spin–orbit coupling a gap in r²SCAN+U+rVV10 is usually too narrow, so it needn't be nearer the real one than the gap without.", "r²SCAN+U+rVV10 can choose the wrong magnetic order, or give one to a crystal that really has none."], "caution": "The crystal's structure or ground state is in some doubt; see the notes after the results.", "structure": {"cell": {"a": 9.193, "c": 22.561}, "sites": [["Tl", "9d", 0.5, 0, 0.5], ["Mn", "3a", 0, 0, 0], ["In", "9e", 0.5, 0, 0], ["Br", "6c", 0, 0, 0.251], ["Br", "18h", 0.1405, 0.8595, 0.0696]], "relaxed_in": "r²SCAN+U+rVV10 (U = 1.7 eV on Mn)", "starting_structure": "a calculated one from the Alexandria database"}, "values": {"filled_shells": {"Tl 6s": {"electrons_per_atom": 1.9, "centre_eV": -4.32, "lower_mark_eV": -5.5, "upper_mark_eV": -1.2}, "Tl 6p": {"electrons_per_atom": 0.8, "centre_eV": null, "lower_mark_eV": null, "upper_mark_eV": -1.3}, "Mn 3d": {"electrons_per_atom": 5.2, "centre_eV": -4.04, "lower_mark_eV": -4.7, "upper_mark_eV": -1.9}, "In 5s": {"electrons_per_atom": 1.9, "centre_eV": -2.55, "lower_mark_eV": -4.7, "upper_mark_eV": -0.3}, "In 5p": {"electrons_per_atom": 0.8, "centre_eV": null, "lower_mark_eV": null, "upper_mark_eV": -1.8}, "Br 4p": {"electrons_per_atom": 5.4, "centre_eV": -2.65, "lower_mark_eV": -4.4, "upper_mark_eV": -1.1}}, "shares_within_0.3_eV_of_the_valence_band_top_percent": {"Br 4p": 50, "In 5s": 37, "Tl 6s": 8, "Tl 6p": 2, "Mn 3d": 1, "In 5p": 1, "the rest": 1}, "shares_within_0.3_eV_of_the_conduction_band_bottom_percent": {"In 5p": 41, "Tl 6p": 40, "Br 4p": 2, "In 5s": 1, "Tl 6s": 1, "the rest": 14}, "shares_of_the_highest_filled_state_percent": {"Br 4p": 50, "In 5s": 35, "Tl 6s": 12, "Mn 3d": 2, "the rest": 1}, "shares_of_the_lowest_empty_state_percent": {"In 5p": 43, "Tl 6p": 42, "the rest": 15}}, "ground_state": {"method": "r²SCAN+U+rVV10", "program": "our DFT code", "energy_above_hull_meV_per_atom": 72, "magnetic_order": "antiferromagnetic"}, "notes_on_the_results": {"notes": ["Part of Tl 6p lies far down, among the s bands, which pull its lower mark down to −14.9 eV, and can pull its centre too, which comes out at −4.67 eV, so neither is given as a value.", "Part of In 5p lies far down, among the s bands, which pull its lower mark down to −14.9 eV, and can pull its centre too, which comes out at −4.56 eV, so neither is given as a value.", "The remaining notes are on the crystal's structure and ground state.", "The spins lie 9.2 Å or more apart and hardly couple, so they would be paramagnetic at all but the lowest temperatures.", "The ground state's band edges weren't searched for again with spin–orbit coupling, so its gap with that may be too wide."]}, "run_times": {"this_property": ["Our DFT code, r²SCAN+U+rVV10 single point with density of states (30 atoms, 3×3×3 k-mesh, 180-point k-mesh for the density of states, spin-polarised): 4.8 min on 16 vCPUs (Intel Xeon)."]}}